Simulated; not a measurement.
{"formula": "UO2Br2", "space_group": "Pnma", "property": "spin–orbit splittings at the band edges", "method": {"name": "r²SCAN with spin–orbit coupling", "program": "dft", "known_error": "In our tests on 11 semiconductors with no atom heavier than tellurium, r²SCAN's split-off energies were typically 5% under the measured ones (in Carrier and Wei, arXiv:cond-mat/0403409), while its gaps are usually too narrow, and its spin splittings have had only one test against measurement (Sakano et al., arXiv:1205.3005)."}, "notes": ["The bands, and so the gap, were made self-consistent with spin–orbit coupling, with no atom moved.", "The crystal has an inversion, which with time reversal keeps every level twofold, so no band's spins are split.", "The remaining notes are on the crystal's structure and ground state.", "Where empty 5f levels set the gap, that in r²SCAN can be far narrower than a hybrid functional's, and we haven't tested it against measurement.", "With spin–orbit coupling a gap in r²SCAN is usually too narrow, so it needn't be nearer the real one than the gap without."], "caution": "Some of these results are doubtful; see the notes after them.", "structure": {"cell": {"a": 5.93, "b": 8.93, "c": 8.914}, "sites": [["U", "4c", 0.0708, 0.25, 0.0739], ["O", "4c", 0.2822, 0.25, 0.9382], ["O", "4c", 0.3567, 0.25, 0.2787], ["Br", "8d", 0.2082, 0.5584, 0.1182]], "relaxed_in": "r²SCAN", "starting_structure": "a guess, made by putting other elements into another crystal's structure, and relaxing or resizing it with learned potentials"}, "values": {"r²SCAN_gap_without_the_coupling_eV": 1.55, "r²SCAN_gap_with_the_coupling_eV": 1.22, "valence_top_at": "Γ", "conduction_bottom_at": "Γ", "valence_spin_splitting_meV": 0, "valence_spin_splitting_coefficient_α_eV_Å": 0, "conduction_spin_splitting_meV": 0, "conduction_spin_splitting_coefficient_α_eV_Å": 0}, "ground_state": {"method": "r²SCAN", "program": "dft", "energy_above_hull_meV_per_atom": 0, "magnetic_order": "none"}, "notes_on_the_results": {"notes": ["Without the coupling, the valence edge at Γ has three levels within 236 meV. With it, the second pair of levels there lies 188 meV lower than the first, and the third 345 meV lower. The closest fit to one threefold level has a split-off energy of 195 meV. That doesn't count as a value, since without the coupling another level lies only 176 meV beyond them, and may be among those pairs.", "Without the coupling, the conduction edge isn't a threefold level that lies clear of the other bands, so it gets no split-off energy."]}, "run_times": {"this_property": ["r²SCAN+SOC single point with band energies (20 atoms, 24 k-points, with a search for the band edges over many further k-points): 72 s on 16 vCPUs (AMD EPYC)."]}}